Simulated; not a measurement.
{"material": "Sb on InAlAs₂(110)", "family": "semiconductors under one contact", "design": {"semiconductor": "InAlAs2", "face": "(110)", "contact": "Sb"}, "name": "Sb on InAlAs₂(110)", "semiconductor": "InAlAs2", "semiconductor_face": "(110)", "contact": "Sb", "contact_structure": "arsenic type", "contact_space_group": "R-3m", "spin": "none, so any magnetic order is left out", "terminating_element": null, "segregated_element": null, "method": "Periodic cells of alternating semiconductor and contact, each with two interfaces and its own orientation of the contact, which takes the strain. The learned potential PET-MAD chose each cell's endings and arrangement. Our DFT code then relaxed all but the semiconductor's middle in r²SCAN (PAW, 480 eV). A barrier joins r²SCAN's Fermi level to the bulk's HSE06 band edges through the electrostatic potential in that middle, with spin–orbit coupling in the valence edge. It and the interface energy are means of the cell's two interfaces. The interface energy is against the bulk semiconductor and the strained contact, whose strain energy is the learned potential's, at the chemical potentials given, which are in the middle of any range that is left free, and against the pure element for any added atoms. That with no reservoir has each cell at the potentials that favour it least, of those that the two crystals allow with the difference between the two mixed elements held as given. A relaxation has settled once its forces are under 0.12 eV/Å and the next step promises under 0.03 eV, or once they are under 0.35 eV/Å and two steps have gained under 0.03 eV.", "check_against_measurements": {"summary": "The calculated electron barriers were compared with 84 published values, for cleanly laid metals and a few silicides on 16 semiconductors, and their difference between two semiconductors under one contact was 0.42 eV off (root mean square), or 0.38 eV without two partly finished cases. Diamond, SiC, GaN and ZnO were then set aside, as their barriers had been 0.6 to 1.2 eV off in separate checks of changing the contact, and on the other eleven it was 0.30 eV off, against 0.58 eV for predicting none, with barriers that were 0.16 eV too low on average, and nearly 0.4 eV on ZnS, ZnTe and CdTe. The difference between two contacts on one III–V crystal was worse than predicting none, and so was that between two nitrides or other such compounds on Si or Ge. On Ge, counting a later comparison, six of the seven contacts that were calculated under 0.35 eV measure 0.49 to 0.60. The ordered alloys, InAs, GaSb, AlSb, AlP, BP, BAs, BeTe, CdSe, the polar faces of CdS, compound contacts on any of these but Si and Ge, hole barriers, interface energies and the effect of changing the face are unchecked.", "properties": {"electron barrier": {"bar": "missed, with an error in a change of 0.42 eV, against a bar of 0.40 and 1.50 for predicting no change, once two partly finished cases are counted", "least_change_taken_as_resolved": "0.45 eV"}}, "failed": {"a barrier's change between two contacts on one III–V crystal": "an error in a change of 0.22 eV, against a bar of 0.40 and 0.17 for predicting no change", "a barrier's change between two nitrides or other such compounds on Si or Ge": "an error in a change of 0.36 eV, against a bar of 0.40 and 0.26 for predicting no change"}}, "notes": ["arsenic's chemical potential is against its layers as r²SCAN relaxed them, which lie much further apart than in grey arsenic", "every interface is clean and at 0 K; the search lets the outer 3 to 4 Å of each crystal mix, which for a reactive metal can take up most or all of the contact, as that may be only 11 Å thick", "the search is short and can miss the lowest arrangement, and the barriers have no image lowering or band bending", "the k-mesh is shifted to leave out the zone's centre, so states at a band's very edge aren't sampled; a negative barrier means that the Fermi level lies in the band, and its size is rough", "VASP supplied the band edges' small steps from the k-mesh to the true extrema, and the spin–orbit shift", "the two mixed elements' chemical potentials differ as the energies of formation of InAs and AlAs do, or as nearly as the contact allows", "InAlAs₂ is an ordered crystal, which stands for the alloy with equal parts"], "electron_barrier_eV": 0.67, "hole_barrier_eV": 0.69, "hse06_band_gap_eV": 1.36, "interface_energy_J_per_m2": 0.63, "interface_energy_with_no_reservoir_J_per_m2": 0.66, "values_are": "means over the cells", "cells_without_a_result": 0, "barrier_standard_error_eV": 0.07, "barrier_standard_error_is": "from the 0.14 eV by which such a contact's cells usually scatter", "chemical_potentials_against_the_elements_eV": {"In": -0.37, "Al": -0.85, "As": -0.37, "Sb": 0.0}, "cells": [{"contact_face": "(11-23)", "contact_strains_percent": [4.7, -6.3], "area_angstrom2": 98.1, "formula": "Al24As52In29Sb41", "electron_barrier_eV": 0.86, "hole_barrier_eV": 0.5, "interface_energy_J_per_m2": 0.68, "rough_electron_barriers_at_the_semiconductors_upper_and_lower_faces_from_the_field_in_its_middle_eV": [1.04, 0.67], "k_mesh": [4, 2, 1], "largest_force_eV_per_angstrom": 0.05, "relaxation_settled": true, "thickest_mixed_layer_angstrom": 1.4, "contact_atoms": 41, "contact_atoms_over_3.6_angstrom_from_the_semiconductors": 28, "structure_from_the_learned_potential": {"lattice_angstrom": [[4.156, 5.901, 0.0], [-12.467, 5.901, 0.0], [-0.212, -0.696, 41.125]], "species": ["Sb", "Sb", "Sb", "Sb", "Sb", "Sb", "Sb", "Sb", "Sb", "Sb", "Sb", "In", "In", "As", "Sb", "As", "In", "As", "In", "As", "Al", "As", "As", "Al", "Al", "As", "As", "Al", "As", "As", "As", "In", "In", "As", "In", "In", "Al", "Al", "Al", "Al", "As", "As", "As", "As", "As", "As", "As", "As", "In", "In", "In", "In", "Al", "As", "Al", "As", "Al", "As", "Al", "As", "As", "As", "As", "As", "In", "In", "In", "In", "Al", "As", "Al", "As", "Al", "As", "Al", "As", "As", "As", "As", "As", "In", "In", "In", "In", "Al", "As", "Al", "As", "Al", "As", "Al", "As", "As", "As", "As", "As", "In", "In", "In", "In", "Al", "Al", "As", "Al", "As", "Al", "As", "As", "As", "As", "As", "In", "In", "As", "In", "In", "In", "Sb", "Sb", "Sb", "Sb", "Sb", "Sb", "Sb", "Sb", "Sb", "Sb", "Sb", "Sb", "Sb", "Sb", "Sb", "Sb", "Sb", "Sb", "Sb", "Sb", "Sb", "Sb", "Sb", "Sb", "Sb", "Sb", "Sb", "Sb", "Sb"], "cartesian_positions_angstrom": [[-4.313, 9.762, -18.452], [1.103, 1.871, -18.23], [-1.643, 5.825, -18.063], [-8.693, 7.077, -17.484], [0.985, 5.344, -16.979], [-5.794, 3.293, -17.147], [-7.203, 9.494, -16.824], [-5.642, 6.143, -16.656], [-2.99, 2.242, -16.354], [-3.11, 6.152, -15.349], [-8.367, 11.608, -15.29], [-9.74, 6.509, -14.926], [-2.193, 8.857, -14.025], [0.096, 4.65, -13.764], [-6.258, 8.628, -13.643], [-4.111, 4.481, -13.469], [-1.907, 2.957, -13.631], [-8.488, 4.575, -13.474], [-10.501, 8.757, -13.456], [-8.298, 10.219, -13.064], [-0.012, 5.845, -11.593], [-2.045, 7.334, -11.688], [-2.058, 1.293, -11.563], [-4.076, 5.912, -11.452], [-8.38, 5.85, -11.336], [-6.236, 7.197, -11.396], [-10.405, 7.25, -11.281], [-8.285, 11.824, -11.2], [-0.034, 4.605, -9.416], [-4.128, 4.563, -9.386], [-8.273, 4.499, -9.308], [-2.068, 2.929, -9.451], [-2.023, 8.81, -9.478], [-8.322, 10.427, -9.215], [-6.233, 8.854, -9.316], [-10.443, 8.901, -9.262], [-0.013, 5.906, -7.29], [-4.13, 5.887, -7.282], [-8.302, 5.89, -7.258], [-8.326, 11.833, -7.212], [-2.089, 1.371, -7.315], [-2.073, 7.271, -7.323], [-6.22, 7.222, -7.269], [-10.387, 7.235, -7.245], [-8.311, 4.554, -5.194], [-4.156, 4.554, -5.194], [-8.311, 10.455, -5.194], [0.0, 4.554, -5.194], [-6.233, 8.852, -5.194], [-6.233, 2.951, -5.194], [2.078, 2.951, -5.194], [-2.078, 2.951, -5.194], [-8.311, 5.901, -3.117], [-6.233, 7.249, -3.117], [-4.156, 5.901, -3.117], [-2.078, 7.249, -3.117], [4.156, 5.901, -3.117], [-10.389, 7.249, -3.117], [0.0, 5.901, -3.117], [-2.078, 1.348, -3.117], [-8.311, 4.554, -1.039], [-4.156, 4.554, -1.039], [-8.311, 10.455, -1.039], [0.0, 4.554, -1.039], [-6.233, 8.852, -1.039], [-6.233, 2.951, -1.039], [2.078, 2.951, -1.039], [-2.078, 2.951, -1.039], [-8.311, 5.901, 1.039], [-6.233, 7.249, 1.039], [-4.156, 5.901, 1.039], [-2.078, 7.249, 1.039], [4.156, 5.901, 1.039], [-10.389, 7.249, 1.039], [0.0, 5.901, 1.039], [-2.078, 1.348, 1.039], [-8.311, 4.554, 3.117], [-4.156, 4.554, 3.117], [-8.311, 10.455, 3.117], [0.0, 4.554, 3.117], [-6.233, 8.852, 3.117], [-6.233, 2.951, 3.117], [2.078, 2.951, 3.117], [-2.078, 2.951, 3.117], [-8.311, 5.901, 5.194], [-6.233, 7.249, 5.194], [-4.156, 5.901, 5.194], [-2.078, 7.249, 5.194], [4.156, 5.901, 5.194], [-10.389, 7.249, 5.194], [0.0, 5.901, 5.194], [-2.078, 1.348, 5.194], [0.037, 4.513, 7.238], [-4.159, 4.54, 7.247], [-8.307, 10.455, 7.263], [-8.353, 4.558, 7.253], [-2.106, 8.882, 7.245], [-2.071, 2.945, 7.292], [-6.253, 8.816, 7.327], [-10.355, 8.798, 7.342], [0.004, 5.943, 9.231], [-8.276, 11.801, 9.329], [-2.108, 7.2, 9.243], [-4.201, 5.852, 9.339], [-2.057, 1.365, 9.407], [-8.337, 5.839, 9.358], [-6.27, 7.211, 9.428], [-10.368, 7.299, 9.54], [-8.269, 10.455, 11.408], [-0.104, 4.717, 11.364], [-8.28, 4.216, 11.269], [-2.199, 3.072, 11.436], [-1.823, 8.718, 11.35], [-4.207, 4.742, 11.51], [-6.341, 8.58, 11.735], [1.99, 3.074, 11.783], [0.446, 0.859, 12.94], [-8.138, 6.114, 13.069], [-0.995, 6.486, 13.197], [1.633, 7.492, 13.963], [-5.673, 5.378, 14.3], [-8.627, 9.094, 14.667], [-2.513, 4.184, 15.252], [-5.586, 8.206, 14.779], [-8.132, 11.714, 15.657], [0.062, 3.625, 16.453], [-2.793, 7.649, 16.088], [-9.516, 5.376, 16.198], [0.328, 6.368, 17.318], [-6.504, 4.414, 16.993], [-9.33, 8.068, 17.204], [2.962, 5.814, 18.373], [-3.865, 3.866, 18.017], [-6.592, 7.692, 18.023], [-3.511, 6.654, 18.738], [-6.249, 10.413, 18.866], [-0.856, 2.677, 19.073], [-0.924, 6.105, 20.002], [-3.632, 9.909, 19.992], [-10.748, 8.12, 20.334], [-7.474, 6.789, 20.703], [1.9, 4.91, 21.355], [-4.746, 2.914, 20.947], [-4.875, 6.288, 21.872], [-7.746, 10.294, 21.862], [-2.178, 2.407, 22.197]]}, "structure_relaxed_in_r2scan": {"lattice_angstrom": [[4.156, 5.901, 0.0], [-12.467, 5.901, 0.0], [-0.267, -0.683, 41.287]], "species": ["Sb", "Sb", "Sb", "Sb", "Sb", "Sb", "Sb", "Sb", "Sb", "Sb", "Sb", "In", "In", "As", "Sb", "As", "In", "As", "In", "As", "Al", "As", "As", "Al", "Al", "As", "As", "Al", "As", "As", "As", "In", "In", "As", "In", "In", "Al", "Al", "Al", "Al", "As", "As", "As", "As", "As", "As", "As", "As", "In", "In", "In", "In", "Al", "As", "Al", "As", "Al", "As", "Al", "As", "As", "As", "As", "As", "In", "In", "In", "In", "Al", "As", "Al", "As", "Al", "As", "Al", "As", "As", "As", "As", "As", "In", "In", "In", "In", "Al", "As", "Al", "As", "Al", "As", "Al", "As", "As", "As", "As", "As", "In", "In", "In", "In", "Al", "Al", "As", "Al", "As", "Al", "As", "As", "As", "As", "As", "In", "In", "As", "In", "In", "In", "Sb", "Sb", "Sb", "Sb", "Sb", "Sb", "Sb", "Sb", "Sb", "Sb", "Sb", "Sb", "Sb", "Sb", "Sb", "Sb", "Sb", "Sb", "Sb", "Sb", "Sb", "Sb", "Sb", "Sb", "Sb", "Sb", "Sb", "Sb", "Sb"], "cartesian_positions_angstrom": [[-4.286, 9.791, -18.562], [1.15, 1.83, -18.289], [-1.549, 5.791, -18.13], [-8.636, 7.075, -17.507], [0.984, 5.37, -16.901], [-5.751, 3.35, -17.296], [-7.235, 9.507, -16.787], [-5.549, 6.183, -16.793], [-2.958, 2.25, -16.394], [-3.067, 6.138, -15.357], [-8.413, 11.586, -15.27], [-9.791, 6.514, -14.998], [-2.267, 8.85, -14.055], [0.067, 4.622, -13.78], [-6.245, 8.63, -13.607], [-4.175, 4.467, -13.491], [-1.961, 2.946, -13.639], [-8.515, 4.601, -13.483], [-10.487, 8.739, -13.494], [-8.292, 10.193, -13.044], [-0.02, 5.839, -11.61], [-2.059, 7.33, -11.701], [-2.065, 1.283, -11.561], [-4.098, 5.904, -11.46], [-8.394, 5.858, -11.334], [-6.246, 7.207, -11.365], [-10.41, 7.271, -11.286], [-8.275, 11.819, -11.203], [-0.037, 4.6, -9.424], [-4.143, 4.551, -9.388], [-8.276, 4.504, -9.301], [-2.072, 2.926, -9.459], [-2.04, 8.793, -9.488], [-8.332, 10.429, -9.206], [-6.238, 8.865, -9.301], [-10.445, 8.894, -9.266], [-0.018, 5.901, -7.295], [-4.135, 5.884, -7.285], [-8.308, 5.896, -7.255], [-8.328, 11.837, -7.21], [-2.096, 1.375, -7.316], [-2.077, 7.273, -7.322], [-6.221, 7.227, -7.264], [-10.392, 7.244, -7.241], [-8.311, 4.554, -5.194], [-4.156, 4.554, -5.194], [-8.311, 10.455, -5.194], [0.0, 4.554, -5.194], [-6.233, 8.852, -5.194], [-6.233, 2.951, -5.194], [2.078, 2.951, -5.194], [-2.078, 2.951, -5.194], [-8.311, 5.901, -3.117], [-6.233, 7.249, -3.117], [-4.156, 5.901, -3.117], [-2.078, 7.249, -3.117], [4.156, 5.901, -3.117], [-10.389, 7.249, -3.117], [0.0, 5.901, -3.117], [-2.078, 1.348, -3.117], [-8.311, 4.554, -1.039], [-4.156, 4.554, -1.039], [-8.311, 10.455, -1.039], [0.0, 4.554, -1.039], [-6.233, 8.852, -1.039], [-6.233, 2.951, -1.039], [2.078, 2.951, -1.039], [-2.078, 2.951, -1.039], [-8.311, 5.901, 1.039], [-6.233, 7.249, 1.039], [-4.156, 5.901, 1.039], [-2.078, 7.249, 1.039], [4.156, 5.901, 1.039], [-10.389, 7.249, 1.039], [0.0, 5.901, 1.039], [-2.078, 1.348, 1.039], [-8.311, 4.554, 3.117], [-4.156, 4.554, 3.117], [-8.311, 10.455, 3.117], [0.0, 4.554, 3.117], [-6.233, 8.852, 3.117], [-6.233, 2.951, 3.117], [2.078, 2.951, 3.117], [-2.078, 2.951, 3.117], [-8.311, 5.901, 5.194], [-6.233, 7.249, 5.194], [-4.156, 5.901, 5.194], [-2.078, 7.249, 5.194], [4.156, 5.901, 5.194], [-10.389, 7.249, 5.194], [0.0, 5.901, 5.194], [-2.078, 1.348, 5.194], [0.034, 4.518, 7.249], [-4.135, 4.528, 7.23], [-8.294, 10.468, 7.273], [-8.339, 4.538, 7.223], [-2.08, 8.88, 7.24], [-2.058, 2.924, 7.307], [-6.25, 8.823, 7.309], [-10.35, 8.824, 7.312], [0.008, 5.923, 9.272], [-8.241, 11.814, 9.35], [-2.082, 7.21, 9.233], [-4.152, 5.822, 9.327], [-2.04, 1.345, 9.421], [-8.316, 5.843, 9.303], [-6.236, 7.179, 9.364], [-10.343, 7.327, 9.48], [-8.21, 10.514, 11.463], [-0.109, 4.733, 11.446], [-8.279, 4.186, 11.161], [-2.178, 3.048, 11.464], [-1.794, 8.75, 11.332], [-4.157, 4.75, 11.506], [-6.358, 8.592, 11.604], [2.033, 3.126, 11.704], [1.134, 0.716, 13.066], [-8.261, 6.087, 12.961], [-1.061, 6.564, 13.237], [1.589, 7.441, 13.98], [-5.827, 5.417, 14.323], [-8.483, 9.07, 14.815], [-2.585, 4.094, 15.309], [-5.579, 8.254, 14.6], [-8.258, 11.774, 15.676], [-0.022, 3.545, 16.563], [-2.889, 7.719, 15.994], [-9.676, 5.423, 16.458], [0.315, 6.279, 17.416], [-6.637, 4.468, 16.96], [-9.303, 8.127, 17.359], [2.888, 5.751, 18.58], [-3.964, 3.896, 17.98], [-6.601, 7.654, 18.239], [-3.52, 6.675, 18.66], [-6.292, 10.385, 19.057], [-0.918, 2.629, 19.209], [-0.997, 6.107, 20.061], [-3.635, 9.902, 20.108], [-10.79, 8.116, 20.442], [-7.469, 6.769, 20.841], [1.91, 4.9, 21.458], [-4.752, 2.929, 21.036], [-4.825, 6.349, 21.905], [-7.754, 10.262, 22.035], [-2.187, 2.395, 22.311]]}}, {"contact_face": "(11-23)", "contact_strains_percent": [4.9, -6.4], "area_angstrom2": 98.1, "formula": "Al24As51In29Sb42", "electron_barrier_eV": 0.53, "hole_barrier_eV": 0.83, "interface_energy_J_per_m2": 0.67, "rough_electron_barriers_at_the_semiconductors_upper_and_lower_faces_from_the_field_in_its_middle_eV": [0.46, 0.6], "k_mesh": [4, 2, 1], "largest_force_eV_per_angstrom": 0.073, "relaxation_settled": true, "thickest_mixed_layer_angstrom": 0.1, "contact_atoms": 42, "contact_atoms_over_3.6_angstrom_from_the_semiconductors": 29, "structure_from_the_learned_potential": {"lattice_angstrom": [[-4.156, 5.901, 0.0], [-12.467, -5.901, 0.0], [-4.457, -3.468, 41.332]], "species": ["Sb", "Sb", "Sb", "Sb", "Sb", "Sb", "Sb", "Sb", "Sb", "Sb", "Sb", "Sb", "As", "In", "In", "As", "In", "In", "As", "As", "Al", "As", "Al", "Al", "Al", "As", "As", "As", "As", "As", "In", "As", "In", "In", "In", "Al", "Al", "Al", "Al", "As", "As", "As", "As", "As", "As", "As", "As", "In", "In", "In", "In", "Al", "As", "Al", "As", "Al", "As", "Al", "As", "As", "As", "As", "As", "In", "In", "In", "In", "Al", "As", "Al", "As", "Al", "As", "Al", "As", "As", "As", "As", "As", "In", "In", "In", "In", "Al", "As", "Al", "As", "Al", "As", "Al", "As", "As", "As", "As", "As", "In", "In", "In", "In", "Al", "Al", "Al", "As", "Al", "As", "As", "As", "In", "As", "As", "As", "In", "In", "In", "As", "Sb", "In", "Sb", "Sb", "Sb", "Sb", "Sb", "Sb", "Sb", "Sb", "Sb", "Sb", "Sb", "Sb", "Sb", "Sb", "Sb", "Sb", "Sb", "Sb", "Sb", "Sb", "Sb", "Sb", "Sb", "Sb", "Sb", "Sb", "Sb", "Sb", "Sb"], "cartesian_positions_angstrom": [[-10.377, 1.343, -18.095], [-3.31, -0.558, -17.904], [-13.124, -2.588, -18.005], [-13.6, 0.063, -16.901], [-3.76, 2.056, -16.747], [-6.502, -1.909, -16.929], [-9.281, -2.41, -16.482], [-6.379, 1.271, -15.907], [-16.314, -0.388, -15.981], [-12.301, -3.503, -15.152], [-9.67, 0.16, -15.061], [-12.408, -0.301, -14.201], [-4.056, -0.975, -13.703], [-9.861, -3.681, -13.621], [-6.341, 3.103, -13.605], [-3.964, 4.368, -13.458], [-2.417, 2.248, -13.928], [-6.107, -2.581, -13.77], [-8.502, -1.41, -13.216], [-6.256, 1.378, -11.536], [-4.188, -0.06, -11.442], [-2.053, 1.217, -11.508], [-4.131, 5.755, -11.397], [-12.396, 0.126, -11.334], [-8.375, 0.118, -11.297], [-10.387, 1.562, -11.572], [-10.412, -4.655, -11.266], [-4.153, -1.335, -9.332], [-12.434, -1.363, -9.375], [-4.155, 4.465, -9.317], [-6.268, 2.911, -9.396], [-8.321, -1.292, -9.286], [-2.047, 2.906, -9.459], [-10.358, -2.927, -9.293], [-10.397, 3.008, -9.36], [-4.158, 5.879, -7.275], [-4.144, 0.014, -7.265], [-12.464, -0.006, -7.274], [-8.317, 0.035, -7.225], [-6.232, 1.353, -7.278], [-2.055, 1.357, -7.309], [-10.405, 1.366, -7.297], [-10.388, -4.575, -7.259], [-12.467, -1.348, -5.194], [-8.311, -1.348, -5.194], [-4.156, -1.348, -5.194], [-4.156, 4.554, -5.194], [-2.078, 2.951, -5.194], [-10.389, -2.951, -5.194], [-10.389, 2.951, -5.194], [-6.233, 2.951, -5.194], [-12.467, 0.0, -3.117], [-2.078, 1.348, -3.117], [-8.311, 0.0, -3.117], [-10.389, -4.554, -3.117], [-4.156, 0.0, -3.117], [-10.389, 1.348, -3.117], [0.0, 0.0, -3.117], [-6.233, 1.348, -3.117], [-12.467, -1.348, -1.039], [-8.311, -1.348, -1.039], [-4.156, -1.348, -1.039], [-4.156, 4.554, -1.039], [-2.078, 2.951, -1.039], [-10.389, -2.951, -1.039], [-10.389, 2.951, -1.039], [-6.233, 2.951, -1.039], [-12.467, 0.0, 1.039], [-2.078, 1.348, 1.039], [-8.311, 0.0, 1.039], [-10.389, -4.554, 1.039], [-4.156, 0.0, 1.039], [-10.389, 1.348, 1.039], [0.0, 0.0, 1.039], [-6.233, 1.348, 1.039], [-12.467, -1.348, 3.117], [-8.311, -1.348, 3.117], [-4.156, -1.348, 3.117], [-4.156, 4.554, 3.117], [-2.078, 2.951, 3.117], [-10.389, -2.951, 3.117], [-10.389, 2.951, 3.117], [-6.233, 2.951, 3.117], [-12.467, 0.0, 5.194], [-2.078, 1.348, 5.194], [-8.311, 0.0, 5.194], [-10.389, -4.554, 5.194], [-4.156, 0.0, 5.194], [-10.389, 1.348, 5.194], [0.0, 0.0, 5.194], [-6.233, 1.348, 5.194], [-12.484, -1.382, 7.253], [-8.313, -1.353, 7.258], [-4.138, -1.327, 7.285], [-4.163, 4.57, 7.302], [-10.379, 2.983, 7.238], [-6.221, 2.959, 7.267], [-10.398, -2.968, 7.283], [-2.104, 2.922, 7.29], [-12.446, -0.019, 9.304], [-8.326, 0.028, 9.297], [-4.189, -0.03, 9.384], [-10.388, 1.342, 9.268], [-4.166, 5.863, 9.432], [-10.393, -4.589, 9.356], [-6.244, 1.364, 9.392], [-2.1, 1.351, 9.473], [-14.584, -2.487, 11.096], [-8.326, -1.37, 11.3], [-12.361, -1.208, 11.473], [-4.234, -1.505, 11.421], [-10.434, -2.991, 11.44], [-10.493, 2.764, 11.455], [-6.029, 3.001, 11.449], [-4.184, 4.809, 11.693], [-5.028, 0.4, 13.151], [-11.836, 0.996, 13.228], [-7.622, -0.682, 13.853], [-10.462, -4.555, 13.813], [-8.123, 2.039, 14.87], [-10.761, -1.992, 15.02], [-1.017, 0.315, 14.861], [-13.485, -2.614, 15.813], [-3.722, -0.354, 15.704], [-10.692, 1.36, 15.948], [-4.283, 2.304, 16.691], [-6.969, -1.845, 16.834], [-13.82, 0.246, 16.961], [-4.14, 5.611, 17.492], [-6.938, 1.573, 17.545], [-9.655, -2.477, 17.65], [-10.059, 0.229, 18.781], [-12.856, -3.519, 18.545], [-7.334, 4.215, 18.675], [-3.112, 1.766, 19.297], [-5.836, -2.317, 19.594], [-12.771, -0.313, 19.615], [-8.962, -3.57, 20.819], [-3.429, 4.373, 20.571], [-6.281, 0.361, 20.599], [-6.133, 3.708, 21.34], [-8.896, -0.245, 21.583], [-11.629, -4.131, 21.687], [-12.024, -1.511, 22.839], [-2.476, 0.494, 22.317], [-9.303, 2.468, 22.442]]}, "structure_relaxed_in_r2scan": {"lattice_angstrom": [[-4.156, 5.901, 0.0], [-12.467, -5.901, 0.0], [-4.511, -3.525, 41.383]], "species": ["Sb", "Sb", "Sb", "Sb", "Sb", "Sb", "Sb", "Sb", "Sb", "Sb", "Sb", "Sb", "As", "In", "In", "As", "In", "In", "As", "As", "Al", "As", "Al", "Al", "Al", "As", "As", "As", "As", "As", "In", "As", "In", "In", "In", "Al", "Al", "Al", "Al", "As", "As", "As", "As", "As", "As", "As", "As", "In", "In", "In", "In", "Al", "As", "Al", "As", "Al", "As", "Al", "As", "As", "As", "As", "As", "In", "In", "In", "In", "Al", "As", "Al", "As", "Al", "As", "Al", "As", "As", "As", "As", "As", "In", "In", "In", "In", "Al", "As", "Al", "As", "Al", "As", "Al", "As", "As", "As", "As", "As", "In", "In", "In", "In", "Al", "Al", "Al", "As", "Al", "As", "As", "As", "In", "As", "As", "As", "In", "In", "In", "As", "Sb", "In", "Sb", "Sb", "Sb", "Sb", "Sb", "Sb", "Sb", "Sb", "Sb", "Sb", "Sb", "Sb", "Sb", "Sb", "Sb", "Sb", "Sb", "Sb", "Sb", "Sb", "Sb", "Sb", "Sb", "Sb", "Sb", "Sb", "Sb", "Sb", "Sb"], "cartesian_positions_angstrom": [[-10.35, 1.353, -18.122], [-3.232, -0.504, -17.938], [-13.148, -2.615, -18.061], [-13.602, 0.014, -16.887], [-3.753, 2.056, -16.689], [-6.529, -1.948, -16.882], [-9.316, -2.415, -16.507], [-6.394, 1.302, -15.914], [-16.302, -0.396, -15.954], [-12.3, -3.473, -15.151], [-9.617, 0.113, -15.086], [-12.372, -0.258, -14.199], [-4.057, -0.953, -13.695], [-9.897, -3.706, -13.605], [-6.346, 3.121, -13.612], [-3.96, 4.348, -13.422], [-2.425, 2.221, -13.957], [-6.141, -2.512, -13.811], [-8.539, -1.441, -13.186], [-6.258, 1.388, -11.538], [-4.184, -0.047, -11.439], [-2.054, 1.229, -11.499], [-4.138, 5.754, -11.385], [-12.396, 0.13, -11.329], [-8.379, 0.128, -11.302], [-10.391, 1.571, -11.602], [-10.415, -4.668, -11.243], [-4.159, -1.335, -9.329], [-12.434, -1.365, -9.368], [-4.159, 4.467, -9.303], [-6.267, 2.916, -9.403], [-8.322, -1.291, -9.288], [-2.05, 2.912, -9.466], [-10.356, -2.927, -9.297], [-10.397, 3.002, -9.383], [-4.156, 5.884, -7.276], [-4.145, 0.015, -7.268], [-12.461, -0.003, -7.278], [-8.315, 0.035, -7.231], [-6.232, 1.36, -7.278], [-2.057, 1.366, -7.31], [-10.404, 1.375, -7.301], [-10.386, -4.566, -7.257], [-12.467, -1.348, -5.194], [-8.311, -1.348, -5.194], [-4.156, -1.348, -5.194], [-4.156, 4.554, -5.194], [-2.078, 2.951, -5.194], [-10.389, -2.951, -5.194], [-10.389, 2.951, -5.194], [-6.233, 2.951, -5.194], [-12.467, 0.0, -3.117], [-2.078, 1.348, -3.117], [-8.311, 0.0, -3.117], [-10.389, -4.554, -3.117], [-4.156, 0.0, -3.117], [-10.389, 1.348, -3.117], [0.0, 0.0, -3.117], [-6.233, 1.348, -3.117], [-12.467, -1.348, -1.039], [-8.311, -1.348, -1.039], [-4.156, -1.348, -1.039], [-4.156, 4.554, -1.039], [-2.078, 2.951, -1.039], [-10.389, -2.951, -1.039], [-10.389, 2.951, -1.039], [-6.233, 2.951, -1.039], [-12.467, 0.0, 1.039], [-2.078, 1.348, 1.039], [-8.311, 0.0, 1.039], [-10.389, -4.554, 1.039], [-4.156, 0.0, 1.039], [-10.389, 1.348, 1.039], [0.0, 0.0, 1.039], [-6.233, 1.348, 1.039], [-12.467, -1.348, 3.117], [-8.311, -1.348, 3.117], [-4.156, -1.348, 3.117], [-4.156, 4.554, 3.117], [-2.078, 2.951, 3.117], [-10.389, -2.951, 3.117], [-10.389, 2.951, 3.117], [-6.233, 2.951, 3.117], [-12.467, 0.0, 5.194], [-2.078, 1.348, 5.194], [-8.311, 0.0, 5.194], [-10.389, -4.554, 5.194], [-4.156, 0.0, 5.194], [-10.389, 1.348, 5.194], [0.0, 0.0, 5.194], [-6.233, 1.348, 5.194], [-12.488, -1.38, 7.247], [-8.32, -1.349, 7.247], [-4.14, -1.331, 7.273], [-4.155, 4.574, 7.291], [-10.384, 2.99, 7.232], [-6.213, 2.96, 7.273], [-10.397, -2.964, 7.283], [-2.102, 2.916, 7.301], [-12.437, -0.019, 9.304], [-8.318, 0.045, 9.283], [-4.194, -0.033, 9.377], [-10.385, 1.353, 9.238], [-4.145, 5.865, 9.423], [-10.378, -4.568, 9.351], [-6.236, 1.379, 9.378], [-2.089, 1.333, 9.461], [-14.552, -2.506, 11.095], [-8.309, -1.333, 11.296], [-12.35, -1.192, 11.474], [-4.226, -1.507, 11.41], [-10.408, -2.97, 11.452], [-10.496, 2.758, 11.448], [-6.011, 2.982, 11.484], [-4.152, 4.801, 11.663], [-4.975, 0.406, 13.148], [-11.855, 1.042, 13.233], [-7.566, -0.669, 13.836], [-10.476, -4.566, 13.813], [-8.105, 2.017, 14.866], [-10.801, -2.029, 15.078], [-0.983, 0.148, 14.888], [-13.476, -2.657, 15.888], [-3.692, -0.338, 15.746], [-10.68, 1.402, 15.919], [-4.31, 2.324, 16.725], [-6.952, -1.835, 16.858], [-13.81, 0.172, 16.967], [-4.12, 5.61, 17.524], [-6.941, 1.562, 17.572], [-9.618, -2.474, 17.691], [-10.06, 0.229, 18.783], [-12.841, -3.52, 18.642], [-7.319, 4.23, 18.682], [-3.108, 1.767, 19.312], [-5.815, -2.304, 19.593], [-12.756, -0.325, 19.616], [-8.981, -3.552, 20.868], [-3.45, 4.371, 20.603], [-6.287, 0.365, 20.61], [-6.159, 3.716, 21.36], [-8.928, -0.254, 21.504], [-11.62, -4.143, 21.724], [-12.065, -1.534, 22.871], [-2.569, 0.486, 22.349], [-9.285, 2.434, 22.475]]}}, {"contact_face": "(11-23)", "contact_strains_percent": [4.9, -6.4], "area_angstrom2": 98.1, "formula": "Al24As50In27Sb42", "electron_barrier_eV": 0.67, "hole_barrier_eV": 0.69, "interface_energy_J_per_m2": 0.5, "rough_electron_barriers_at_the_semiconductors_upper_and_lower_faces_from_the_field_in_its_middle_eV": [0.72, 0.61], "k_mesh": [4, 2, 1], "largest_force_eV_per_angstrom": 0.09, "relaxation_settled": true, "thickest_mixed_layer_angstrom": 0.1, "contact_atoms": 42, "contact_atoms_over_3.6_angstrom_from_the_semiconductors": 28, "structure_from_the_learned_potential": {"lattice_angstrom": [[4.156, 5.901, 0.0], [-12.467, 5.901, 0.0], [-1.199, -0.479, 40.383]], "species": ["Sb", "Sb", "Sb", "Sb", "Sb", "Sb", "Sb", "Sb", "Sb", "Sb", "Sb", "As", "Sb", "In", "In", "In", "In", "As", "As", "Al", "As", "As", "Al", "Al", "As", "As", "Al", "As", "As", "In", "In", "As", "As", "In", "In", "Al", "Al", "Al", "Al", "As", "As", "As", "As", "As", "As", "As", "As", "In", "In", "In", "In", "Al", "As", "Al", "As", "Al", "As", "Al", "As", "As", "As", "As", "As", "In", "In", "In", "In", "Al", "As", "Al", "As", "Al", "As", "Al", "As", "As", "As", "As", "As", "In", "In", "In", "In", "Al", "As", "Al", "As", "Al", "As", "Al", "As", "As", "As", "As", "As", "In", "In", "In", "In", "Al", "Al", "As", "Al", "Al", "As", "As", "As", "In", "As", "As", "In", "As", "Sb", "Sb", "In", "Sb", "Sb", "Sb", "Sb", "Sb", "Sb", "Sb", "Sb", "Sb", "Sb", "Sb", "Sb", "Sb", "Sb", "Sb", "Sb", "Sb", "Sb", "Sb", "Sb", "Sb", "Sb", "Sb", "Sb", "Sb", "Sb", "Sb", "Sb"], "cartesian_positions_angstrom": [[-4.726, 4.241, -17.589], [-7.447, 7.576, -17.952], [-0.274, 2.668, -17.934], [-2.129, 5.535, -17.036], [2.132, 3.762, -16.946], [-7.001, 10.779, -16.699], [-3.165, 8.088, -16.317], [0.852, 5.996, -15.658], [-5.75, 6.914, -15.686], [-12.858, 6.546, -15.02], [-8.958, 6.258, -15.257], [0.258, 4.501, -13.491], [-4.154, 4.641, -13.918], [-1.93, 3.003, -13.534], [-2.158, 8.775, -13.736], [-10.305, 8.519, -13.786], [-6.305, 8.818, -13.592], [-8.407, 4.53, -13.322], [-8.412, 10.385, -13.3], [0.057, 5.939, -11.457], [-2.011, 1.372, -11.442], [-2.079, 7.225, -11.579], [-4.163, 5.844, -11.492], [-8.289, 11.769, -11.278], [-6.253, 7.226, -11.462], [-10.413, 7.252, -11.427], [-8.351, 5.92, -11.3], [0.008, 4.606, -9.367], [-4.163, 4.558, -9.374], [-2.068, 2.997, -9.355], [-2.06, 8.813, -9.44], [-8.303, 10.417, -9.256], [-8.3, 4.511, -9.301], [-10.413, 8.869, -9.364], [-6.222, 8.816, -9.365], [0.002, 5.921, -7.266], [-4.156, 5.894, -7.279], [-8.31, 5.896, -7.257], [-8.305, 11.818, -7.237], [-2.07, 1.366, -7.289], [-2.08, 7.256, -7.305], [-10.386, 7.255, -7.283], [-6.232, 7.235, -7.27], [-8.311, 4.554, -5.194], [-4.156, 4.554, -5.194], [-8.311, 10.455, -5.194], [0.0, 4.554, -5.194], [-6.233, 8.852, -5.194], [-6.233, 2.951, -5.194], [2.078, 2.951, -5.194], [-2.078, 2.951, -5.194], [-8.311, 5.901, -3.117], [-6.233, 7.249, -3.117], [-4.156, 5.901, -3.117], [-2.078, 7.249, -3.117], [4.156, 5.901, -3.117], [-10.389, 7.249, -3.117], [0.0, 5.901, -3.117], [-2.078, 1.348, -3.117], [-8.311, 4.554, -1.039], [-4.156, 4.554, -1.039], [-8.311, 10.455, -1.039], [0.0, 4.554, -1.039], [-6.233, 8.852, -1.039], [-6.233, 2.951, -1.039], [2.078, 2.951, -1.039], [-2.078, 2.951, -1.039], [-8.311, 5.901, 1.039], [-6.233, 7.249, 1.039], [-4.156, 5.901, 1.039], [-2.078, 7.249, 1.039], [4.156, 5.901, 1.039], [-10.389, 7.249, 1.039], [0.0, 5.901, 1.039], [-2.078, 1.348, 1.039], [-8.311, 4.554, 3.117], [-4.156, 4.554, 3.117], [-8.311, 10.455, 3.117], [0.0, 4.554, 3.117], [-6.233, 8.852, 3.117], [-6.233, 2.951, 3.117], [2.078, 2.951, 3.117], [-2.078, 2.951, 3.117], [-8.311, 5.901, 5.194], [-6.233, 7.249, 5.194], [-4.156, 5.901, 5.194], [-2.078, 7.249, 5.194], [4.156, 5.901, 5.194], [-10.389, 7.249, 5.194], [0.0, 5.901, 5.194], [-2.078, 1.348, 5.194], [-4.181, 4.549, 7.257], [-8.296, 4.552, 7.265], [-8.303, 10.422, 7.241], [-0.0, 4.556, 7.267], [-6.2, 8.824, 7.304], [-10.405, 8.854, 7.267], [-2.084, 8.819, 7.298], [-2.094, 2.969, 7.284], [-4.144, 5.879, 9.328], [-8.273, 5.822, 9.387], [-6.221, 7.245, 9.425], [-8.43, 11.849, 9.228], [0.017, 5.857, 9.361], [-10.408, 7.18, 9.316], [-2.073, 7.205, 9.38], [-2.128, 1.412, 9.41], [-6.126, 9.059, 11.329], [-4.114, 4.357, 11.292], [-8.45, 10.367, 11.197], [-2.212, 8.841, 11.444], [-8.251, 4.772, 11.574], [-10.313, 8.498, 11.614], [0.16, 4.624, 11.741], [-1.98, 2.82, 11.661], [-4.435, 5.987, 13.351], [-1.82, 7.086, 13.731], [3.192, 5.061, 13.728], [-5.958, 8.75, 14.16], [-2.371, 1.619, 14.253], [-7.091, 3.402, 15.166], [-10.735, 5.643, 14.577], [-4.312, 4.345, 15.745], [-0.075, 2.885, 15.489], [-7.895, 7.097, 15.54], [-1.344, 5.091, 16.859], [-5.416, 6.604, 17.203], [3.054, 3.384, 16.657], [-7.068, 10.775, 17.284], [1.246, 6.136, 17.821], [-3.034, 8.142, 17.781], [-4.107, 2.643, 18.862], [-8.321, 4.726, 18.815], [-0.042, 1.415, 18.009], [2.588, 2.236, 19.25], [-1.576, 3.813, 19.665], [-5.802, 5.601, 19.896], [-2.82, 6.166, 20.756], [-6.892, 8.244, 20.459], [1.497, 4.654, 20.474], [4.04, 5.885, 21.209], [-0.407, 7.483, 21.511], [-4.591, 9.996, 21.59]]}, "structure_relaxed_in_r2scan": {"lattice_angstrom": [[4.156, 5.901, 0.0], [-12.467, 5.901, 0.0], [-1.197, -0.562, 40.451]], "species": ["Sb", "Sb", "Sb", "Sb", "Sb", "Sb", "Sb", "Sb", "Sb", "Sb", "Sb", "As", "Sb", "In", "In", "In", "In", "As", "As", "Al", "As", "As", "Al", "Al", "As", "As", "Al", "As", "As", "In", "In", "As", "As", "In", "In", "Al", "Al", "Al", "Al", "As", "As", "As", "As", "As", "As", "As", "As", "In", "In", "In", "In", "Al", "As", "Al", "As", "Al", "As", "Al", "As", "As", "As", "As", "As", "In", "In", "In", "In", "Al", "As", "Al", "As", "Al", "As", "Al", "As", "As", "As", "As", "As", "In", "In", "In", "In", "Al", "As", "Al", "As", "Al", "As", "Al", "As", "As", "As", "As", "As", "In", "In", "In", "In", "Al", "Al", "As", "Al", "Al", "As", "As", "As", "In", "As", "As", "In", "As", "Sb", "Sb", "In", "Sb", "Sb", "Sb", "Sb", "Sb", "Sb", "Sb", "Sb", "Sb", "Sb", "Sb", "Sb", "Sb", "Sb", "Sb", "Sb", "Sb", "Sb", "Sb", "Sb", "Sb", "Sb", "Sb", "Sb", "Sb", "Sb", "Sb", "Sb"], "cartesian_positions_angstrom": [[-4.811, 4.189, -17.493], [-7.469, 7.625, -18.034], [-0.284, 2.694, -17.97], [-2.181, 5.534, -17.082], [2.089, 3.867, -17.045], [-7.021, 10.851, -16.77], [-3.12, 8.092, -16.308], [0.83, 6.021, -15.632], [-5.777, 6.984, -15.766], [-12.839, 6.519, -15.008], [-8.968, 6.297, -15.28], [0.27, 4.474, -13.507], [-4.147, 4.65, -13.928], [-1.96, 3.032, -13.438], [-2.149, 8.774, -13.722], [-10.299, 8.48, -13.748], [-6.27, 8.819, -13.604], [-8.397, 4.557, -13.343], [-8.399, 10.356, -13.317], [0.052, 5.915, -11.463], [-2.009, 1.343, -11.422], [-2.078, 7.218, -11.561], [-4.157, 5.838, -11.486], [-8.28, 11.743, -11.285], [-6.245, 7.229, -11.468], [-10.412, 7.247, -11.392], [-8.346, 5.917, -11.308], [0.007, 4.596, -9.362], [-4.163, 4.553, -9.368], [-2.069, 2.987, -9.353], [-2.054, 8.806, -9.438], [-8.293, 10.403, -9.252], [-8.291, 4.507, -9.303], [-10.409, 8.871, -9.348], [-6.211, 8.808, -9.372], [-0.003, 5.919, -7.267], [-4.155, 5.894, -7.277], [-8.306, 5.894, -7.261], [-8.304, 11.813, -7.241], [-2.071, 1.362, -7.287], [-2.081, 7.26, -7.301], [-10.385, 7.255, -7.277], [-6.229, 7.24, -7.27], [-8.311, 4.554, -5.194], [-4.156, 4.554, -5.194], [-8.311, 10.455, -5.194], [0.0, 4.554, -5.194], [-6.233, 8.852, -5.194], [-6.233, 2.951, -5.194], [2.078, 2.951, -5.194], [-2.078, 2.951, -5.194], [-8.311, 5.901, -3.117], [-6.233, 7.249, -3.117], [-4.156, 5.901, -3.117], [-2.078, 7.249, -3.117], [4.156, 5.901, -3.117], [-10.389, 7.249, -3.117], [0.0, 5.901, -3.117], [-2.078, 1.348, -3.117], [-8.311, 4.554, -1.039], [-4.156, 4.554, -1.039], [-8.311, 10.455, -1.039], [0.0, 4.554, -1.039], [-6.233, 8.852, -1.039], [-6.233, 2.951, -1.039], [2.078, 2.951, -1.039], [-2.078, 2.951, -1.039], [-8.311, 5.901, 1.039], [-6.233, 7.249, 1.039], [-4.156, 5.901, 1.039], [-2.078, 7.249, 1.039], [4.156, 5.901, 1.039], [-10.389, 7.249, 1.039], [0.0, 5.901, 1.039], [-2.078, 1.348, 1.039], [-8.311, 4.554, 3.117], [-4.156, 4.554, 3.117], [-8.311, 10.455, 3.117], [0.0, 4.554, 3.117], [-6.233, 8.852, 3.117], [-6.233, 2.951, 3.117], [2.078, 2.951, 3.117], [-2.078, 2.951, 3.117], [-8.311, 5.901, 5.194], [-6.233, 7.249, 5.194], [-4.156, 5.901, 5.194], [-2.078, 7.249, 5.194], [4.156, 5.901, 5.194], [-10.389, 7.249, 5.194], [0.0, 5.901, 5.194], [-2.078, 1.348, 5.194], [-4.178, 4.55, 7.254], [-8.3, 4.554, 7.263], [-8.298, 10.42, 7.234], [-0.008, 4.552, 7.252], [-6.198, 8.821, 7.308], [-10.406, 8.86, 7.265], [-2.086, 8.825, 7.293], [-2.096, 2.963, 7.288], [-4.144, 5.894, 9.325], [-8.275, 5.813, 9.395], [-6.227, 7.246, 9.419], [-8.426, 11.849, 9.225], [0.005, 5.86, 9.342], [-10.402, 7.185, 9.301], [-2.074, 7.223, 9.369], [-2.133, 1.403, 9.398], [-6.135, 9.034, 11.357], [-4.115, 4.37, 11.287], [-8.445, 10.358, 11.194], [-2.215, 8.852, 11.446], [-8.261, 4.77, 11.581], [-10.322, 8.515, 11.598], [0.151, 4.636, 11.716], [-1.985, 2.826, 11.657], [-4.414, 5.998, 13.346], [-1.797, 7.1, 13.715], [3.227, 5.073, 13.713], [-6.0, 8.657, 14.168], [-2.348, 1.602, 14.244], [-7.041, 3.393, 15.196], [-10.682, 5.598, 14.574], [-4.324, 4.379, 15.755], [-0.056, 2.891, 15.488], [-7.972, 7.029, 15.559], [-1.311, 5.044, 16.96], [-5.404, 6.672, 17.155], [3.08, 3.352, 16.629], [-7.061, 10.776, 17.279], [1.219, 6.15, 17.887], [-2.997, 8.118, 17.813], [-4.12, 2.652, 18.916], [-8.323, 4.646, 18.868], [-0.06, 1.401, 17.977], [2.613, 2.246, 19.236], [-1.578, 3.789, 19.744], [-5.83, 5.698, 19.798], [-2.868, 6.12, 20.804], [-6.952, 8.283, 20.447], [1.546, 4.643, 20.505], [4.093, 5.911, 21.225], [-0.463, 7.463, 21.557], [-4.578, 10.013, 21.651]]}}, {"contact_face": "(02-21)", "contact_strains_percent": [3.0, -6.6], "area_angstrom2": 98.1, "formula": "Al24As52In28Sb40", "electron_barrier_eV": 0.64, "hole_barrier_eV": 0.72, "interface_energy_J_per_m2": 0.67, "k_mesh": [4, 2, 1], "largest_force_eV_per_angstrom": 0.098, "relaxation_settled": true, "thickest_mixed_layer_angstrom": 0.0, "contact_atoms": 40, "contact_atoms_over_3.6_angstrom_from_the_semiconductors": 28, "structure_from_the_learned_potential": {"lattice_angstrom": [[-8.311, 0.0, 0.0], [-4.156, -11.803, 0.0], [-4.207, -2.693, 40.766]], "species": ["Sb", "Sb", "Sb", "Sb", "Sb", "Sb", "Sb", "Sb", "Sb", "Sb", "Sb", "Sb", "As", "As", "As", "In", "In", "In", "As", "In", "Al", "As", "As", "Al", "Al", "Al", "As", "As", "As", "As", "As", "As", "In", "In", "In", "In", "Al", "Al", "Al", "Al", "As", "As", "As", "As", "As", "As", "As", "As", "In", "In", "In", "In", "Al", "As", "Al", "As", "Al", "As", "Al", "As", "As", "As", "As", "As", "In", "In", "In", "In", "Al", "As", "Al", "As", "Al", "As", "Al", "As", "As", "As", "As", "As", "In", "In", "In", "In", "Al", "As", "Al", "As", "Al", "As", "Al", "As", "As", "As", "As", "As", "In", "In", "In", "In", "Al", "Al", "Al", "As", "Al", "As", "As", "As", "As", "As", "As", "As", "In", "In", "In", "In", "Sb", "Sb", "Sb", "Sb", "Sb", "Sb", "Sb", "Sb", "Sb", "Sb", "Sb", "Sb", "Sb", "Sb", "Sb", "Sb", "Sb", "Sb", "Sb", "Sb", "Sb", "Sb", "Sb", "Sb", "Sb", "Sb", "Sb", "Sb"], "cartesian_positions_angstrom": [[-2.305, -7.116, -18.772], [-3.906, -3.008, -18.855], [-9.526, -10.933, -17.694], [-6.481, -1.763, -18.034], [-5.219, -5.795, -17.539], [-3.951, -9.778, -17.325], [-6.842, -8.057, -16.808], [-1.2, -0.511, -16.882], [-9.382, -4.224, -16.112], [-6.595, -3.771, -16.001], [-9.331, -7.068, -15.74], [-7.571, -11.109, -15.348], [-4.302, -7.18, -13.758], [-8.225, -1.003, -13.63], [-3.95, -1.297, -13.53], [-6.269, -8.959, -13.535], [-1.776, -2.8, -13.463], [-6.225, -2.629, -13.385], [-8.374, -7.37, -13.248], [-10.652, -8.601, -12.956], [-4.244, -5.977, -11.572], [-6.234, -4.489, -11.514], [-2.152, -4.556, -11.541], [-8.34, -5.788, -11.377], [-4.051, -0.017, -11.396], [-8.313, -0.08, -11.372], [-10.364, -10.58, -11.358], [-6.176, -10.462, -11.376], [-4.124, -7.214, -9.403], [-8.299, -7.208, -9.346], [-4.157, -1.363, -9.338], [-8.332, -1.411, -9.313], [-2.11, -2.995, -9.379], [-6.229, -2.968, -9.345], [-6.21, -8.802, -9.344], [-10.364, -8.851, -9.321], [-4.144, -5.912, -7.28], [-8.326, -0.011, -7.269], [-4.15, 0.001, -7.266], [-8.307, -5.892, -7.253], [-2.077, -4.562, -7.28], [-6.219, -4.567, -7.275], [-6.234, -10.441, -7.289], [-10.394, -10.467, -7.268], [-8.311, -7.249, -5.194], [-4.156, -7.249, -5.194], [-4.156, -1.348, -5.194], [-8.311, -1.348, -5.194], [-10.389, -8.852, -5.194], [-6.233, -8.852, -5.194], [-6.233, -2.951, -5.194], [-2.078, -2.951, -5.194], [-8.311, -5.901, -3.117], [-10.389, -10.455, -3.117], [-4.156, -5.901, -3.117], [-6.233, -10.455, -3.117], [-4.156, 0.0, -3.117], [-6.233, -4.554, -3.117], [0.0, 0.0, -3.117], [-2.078, -4.554, -3.117], [-8.311, -7.249, -1.039], [-4.156, -7.249, -1.039], [-4.156, -1.348, -1.039], [-8.311, -1.348, -1.039], [-10.389, -8.852, -1.039], [-6.233, -8.852, -1.039], [-6.233, -2.951, -1.039], [-2.078, -2.951, -1.039], [-8.311, -5.901, 1.039], [-10.389, -10.455, 1.039], [-4.156, -5.901, 1.039], [-6.233, -10.455, 1.039], [-4.156, 0.0, 1.039], [-6.233, -4.554, 1.039], [0.0, 0.0, 1.039], [-2.078, -4.554, 1.039], [-8.311, -7.249, 3.117], [-4.156, -7.249, 3.117], [-4.156, -1.348, 3.117], [-8.311, -1.348, 3.117], [-10.389, -8.852, 3.117], [-6.233, -8.852, 3.117], [-6.233, -2.951, 3.117], [-2.078, -2.951, 3.117], [-8.311, -5.901, 5.194], [-10.389, -10.455, 5.194], [-4.156, -5.901, 5.194], [-6.233, -10.455, 5.194], [-4.156, 0.0, 5.194], [-6.233, -4.554, 5.194], [0.0, 0.0, 5.194], [-2.078, -4.554, 5.194], [-8.301, -7.28, 7.238], [-4.144, -7.264, 7.27], [-4.17, -1.36, 7.245], [-8.325, -1.335, 7.275], [-2.088, -2.946, 7.268], [-6.26, -2.956, 7.292], [-10.378, -8.89, 7.315], [-6.22, -8.867, 7.292], [-8.337, -5.909, 9.265], [-4.224, -5.891, 9.319], [-4.077, -0.046, 9.318], [-2.112, -4.59, 9.322], [-8.315, -0.023, 9.379], [-6.277, -4.518, 9.42], [-10.349, -10.512, 9.421], [-6.219, -10.427, 9.411], [-4.354, -7.337, 11.334], [-8.415, -7.202, 11.368], [-3.934, -1.569, 11.295], [-8.277, -1.144, 11.54], [-10.503, -8.808, 11.429], [-6.269, -2.819, 11.475], [-1.672, -3.117, 11.461], [-6.462, -9.0, 11.67], [-7.79, -11.392, 13.033], [-9.02, -5.311, 13.243], [-4.307, -6.098, 13.766], [-10.407, -10.523, 13.865], [-6.468, -4.168, 13.984], [-7.945, -1.029, 14.753], [-5.464, -8.596, 14.721], [-6.326, -11.522, 15.693], [-7.937, -7.482, 15.799], [-9.832, -3.527, 15.857], [-9.442, -9.862, 16.524], [-3.794, -1.928, 16.668], [-11.25, -5.877, 16.647], [-6.943, -0.866, 17.535], [-3.764, -8.725, 17.4], [-5.574, -4.731, 17.429], [-8.382, -3.284, 18.336], [-5.053, -11.109, 18.373], [-6.681, -7.243, 18.404], [-2.812, -2.032, 19.393], [-8.29, -9.87, 19.706], [-9.247, -6.109, 19.284], [-4.317, -4.478, 20.02], [-5.083, -0.565, 20.695], [-10.843, -8.468, 20.607], [-6.706, -3.26, 21.273], [-12.239, -11.147, 21.274], [-5.366, -7.223, 21.665]]}, "structure_relaxed_in_r2scan": {"lattice_angstrom": [[-8.311, 0.0, 0.0], [-4.156, -11.803, 0.0], [-3.966, -2.411, 40.977]], "species": ["Sb", "Sb", "Sb", "Sb", "Sb", "Sb", "Sb", "Sb", "Sb", "Sb", "Sb", "Sb", "As", "As", "As", "In", "In", "In", "As", "In", "Al", "As", "As", "Al", "Al", "Al", "As", "As", "As", "As", "As", "As", "In", "In", "In", "In", "Al", "Al", "Al", "Al", "As", "As", "As", "As", "As", "As", "As", "As", "In", "In", "In", "In", "Al", "As", "Al", "As", "Al", "As", "Al", "As", "As", "As", "As", "As", "In", "In", "In", "In", "Al", "As", "Al", "As", "Al", "As", "Al", "As", "As", "As", "As", "As", "In", "In", "In", "In", "Al", "As", "Al", "As", "Al", "As", "Al", "As", "As", "As", "As", "As", "In", "In", "In", "In", "Al", "Al", "Al", "As", "Al", "As", "As", "As", "As", "As", "As", "As", "In", "In", "In", "In", "Sb", "Sb", "Sb", "Sb", "Sb", "Sb", "Sb", "Sb", "Sb", "Sb", "Sb", "Sb", "Sb", "Sb", "Sb", "Sb", "Sb", "Sb", "Sb", "Sb", "Sb", "Sb", "Sb", "Sb", "Sb", "Sb", "Sb", "Sb"], "cartesian_positions_angstrom": [[-2.386, -7.097, -18.793], [-4.12, -2.798, -18.767], [-10.177, -10.52, -16.677], [-6.489, -1.338, -17.988], [-5.629, -5.654, -17.868], [-4.495, -9.591, -17.786], [-7.168, -7.838, -16.798], [-1.322, -0.405, -17.002], [-9.64, -3.931, -16.24], [-6.815, -3.609, -16.192], [-9.587, -6.712, -15.662], [-7.481, -11.13, -15.232], [-4.301, -7.236, -13.762], [-8.219, -0.968, -13.623], [-3.866, -1.318, -13.486], [-6.264, -9.008, -13.568], [-1.698, -2.871, -13.573], [-6.204, -2.587, -13.489], [-8.398, -7.372, -13.325], [-10.642, -8.688, -12.995], [-4.217, -5.985, -11.594], [-6.22, -4.486, -11.599], [-2.129, -4.55, -11.561], [-8.335, -5.819, -11.423], [-4.026, -0.018, -11.366], [-8.312, -0.082, -11.365], [-10.351, -10.591, -11.313], [-6.171, -10.436, -11.347], [-4.122, -7.201, -9.398], [-8.282, -7.197, -9.351], [-4.145, -1.391, -9.328], [-8.322, -1.424, -9.309], [-2.092, -3.017, -9.405], [-6.222, -2.992, -9.409], [-6.2, -8.794, -9.328], [-10.353, -8.823, -9.33], [-4.139, -5.903, -7.281], [-8.314, -0.014, -7.276], [-4.145, -0.002, -7.274], [-8.296, -5.888, -7.26], [-2.069, -4.555, -7.278], [-6.214, -4.55, -7.29], [-6.226, -10.443, -7.279], [-10.386, -10.454, -7.275], [-8.311, -7.249, -5.194], [-4.156, -7.249, -5.194], [-4.156, -1.348, -5.194], [-8.311, -1.348, -5.194], [-10.389, -8.852, -5.194], [-6.233, -8.852, -5.194], [-6.233, -2.951, -5.194], [-2.078, -2.951, -5.194], [-8.311, -5.901, -3.117], [-10.389, -10.455, -3.117], [-4.156, -5.901, -3.117], [-6.233, -10.455, -3.117], [-4.156, 0.0, -3.117], [-6.233, -4.554, -3.117], [0.0, 0.0, -3.117], [-2.078, -4.554, -3.117], [-8.311, -7.249, -1.039], [-4.156, -7.249, -1.039], [-4.156, -1.348, -1.039], [-8.311, -1.348, -1.039], [-10.389, -8.852, -1.039], [-6.233, -8.852, -1.039], [-6.233, -2.951, -1.039], [-2.078, -2.951, -1.039], [-8.311, -5.901, 1.039], [-10.389, -10.455, 1.039], [-4.156, -5.901, 1.039], [-6.233, -10.455, 1.039], [-4.156, 0.0, 1.039], [-6.233, -4.554, 1.039], [0.0, 0.0, 1.039], [-2.078, -4.554, 1.039], [-8.311, -7.249, 3.117], [-4.156, -7.249, 3.117], [-4.156, -1.348, 3.117], [-8.311, -1.348, 3.117], [-10.389, -8.852, 3.117], [-6.233, -8.852, 3.117], [-6.233, -2.951, 3.117], [-2.078, -2.951, 3.117], [-8.311, -5.901, 5.194], [-10.389, -10.455, 5.194], [-4.156, -5.901, 5.194], [-6.233, -10.455, 5.194], [-4.156, 0.0, 5.194], [-6.233, -4.554, 5.194], [0.0, 0.0, 5.194], [-2.078, -4.554, 5.194], [-8.317, -7.3, 7.227], [-4.162, -7.27, 7.261], [-4.178, -1.368, 7.241], [-8.337, -1.348, 7.268], [-2.094, -2.957, 7.282], [-6.269, -2.958, 7.286], [-10.402, -8.899, 7.319], [-6.231, -8.883, 7.317], [-8.326, -5.946, 9.267], [-4.239, -5.897, 9.315], [-4.093, -0.027, 9.306], [-2.106, -4.618, 9.34], [-8.362, -0.056, 9.383], [-6.293, -4.523, 9.394], [-10.395, -10.524, 9.418], [-6.232, -10.418, 9.453], [-4.523, -7.379, 11.289], [-8.387, -7.303, 11.344], [-4.008, -1.558, 11.255], [-8.292, -1.154, 11.574], [-10.598, -8.727, 11.34], [-6.303, -2.846, 11.464], [-1.751, -3.064, 11.432], [-6.566, -9.23, 11.878], [-7.846, -11.615, 13.216], [-8.907, -5.458, 13.226], [-4.25, -6.045, 13.596], [-10.397, -10.405, 13.793], [-6.414, -4.212, 13.93], [-7.932, -0.768, 14.847], [-5.597, -8.374, 14.705], [-6.194, -11.225, 16.009], [-7.981, -7.114, 15.734], [-9.74, -3.415, 15.814], [-9.442, -9.543, 16.36], [-3.658, -1.752, 16.73], [-10.956, -5.732, 16.956], [-6.716, -0.638, 17.493], [-3.747, -8.477, 17.33], [-5.308, -4.538, 17.629], [-8.048, -3.045, 18.12], [-4.969, -10.849, 18.6], [-6.573, -6.987, 18.595], [-2.66, -1.805, 19.449], [-7.579, -9.782, 19.629], [-9.228, -5.849, 19.531], [-4.147, -4.199, 20.266], [-4.929, -0.284, 20.389], [-10.73, -8.248, 20.298], [-6.571, -2.939, 21.377], [-12.679, -11.639, 22.119], [-4.975, -7.149, 21.152]]}}], "notes_on_the_results": {"notes": ["the search could add or remove atoms at the chemical potentials given, as if from a reservoir, and the interface energy includes what that gained; had the two crystals been their only source, with pure elements left over or the alloy's proportions shifted, the same cells would give 0.66 J/m², or less if those elements reacted in turn"]}, "run_times": ["structure search with the learned potential PET-MAD, 4 runs (143 to 146 atoms): 484 to 622 s each on 16 vCPUs (AMD EPYC).", "r²SCAN relaxation in our DFT code, 4 runs (143 to 146 atoms): 179 to 725 s each on 16 vCPUs (AMD EPYC, Intel Xeon).", "r²SCAN single point in our DFT code (146 atoms): 210 s on 60 vCPUs (AMD EPYC).", "r²SCAN single point in our DFT code (146 atoms): 124 s on 60 vCPUs (AMD EPYC).", "r²SCAN single point in our DFT code, 2 runs (143 to 144 atoms): 161 to 198 s each on 16 vCPUs (AMD EPYC)."]}